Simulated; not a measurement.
{"formula": "La5Ru", "space_group": "C2/m", "property": "electric field gradients and quadrupole couplings", "method": {"name": "r²SCAN", "program": "dft", "known_error": "These runs use the DFT code's usual PAW data, as the ground state did."}, "notes": ["The gradients are for atoms at rest. Vzz is the tensor's principal value of largest size. A coupling is the size of eQVzz/h, for the isotope's tabulated quadrupole moment Q (Stone, IAEA, INDC(NDS)-0833, 2021). A site's number counts its element's sites in the structure's order.", "The gradients are those of the magnetic state, whose order, uneven filling of the orbitals or slight distortion can give a site a gradient or an asymmetry that the structure's symmetry forbids. Where it makes a site's atoms differ, the largest is given. An NQR line leaves out the hyperfine field of that order, which would split it."], "caution": "Some of these results are doubtful; see the notes after them.", "values": {"sites": {"La1": {"Vzz_1e21_V_per_m2": 5.86, "asymmetry": 0.84, "Vzz_axis": "at 32° to its shortest bond (to La)", "isotope": "139La", "quadrupole_coupling_size_MHz": 29.2, "highest_NQR_line_MHz": 5.77}, "La2": {"Vzz_1e21_V_per_m2": 8.44, "asymmetry": 0.7, "Vzz_axis": "at 44° to its shortest bond (to La)", "isotope": "139La", "quadrupole_coupling_size_MHz": 42.0, "highest_NQR_line_MHz": 8.54}, "La3": {"Vzz_1e21_V_per_m2": 3.1, "asymmetry": 0.31, "Vzz_axis": "at 69° to its shortest bond (to Ru)", "isotope": "139La", "quadrupole_coupling_size_MHz": 15.5, "highest_NQR_line_MHz": 3.28}, "Ru": {"Vzz_1e21_V_per_m2": -17.6, "asymmetry": 0.18, "isotope": "101Ru", "quadrupole_coupling_size_MHz": 196, "highest_NQR_line_MHz": 58.4}}}, "structure": {"cell": {"a": 12.439, "b": 3.901, "c": 8.547, "beta": 106.38}, "sites": [["La", "2a", 0, 0, 0], ["La", "4i", 0.3191, 0, 0.1799], ["La", "4i", 0.3856, 0, 0.611], ["Ru", "2c", 0, 0, 0.5]], "relaxed_in": "r²SCAN", "starting_structure": "a calculated one from the Alexandria database"}, "ground_state": {"method": "r²SCAN", "program": "dft", "energy_above_hull_meV_per_atom": 95, "magnetic_order": "antiferromagnetic"}, "notes_on_the_results": {"notes": ["At Ru, a coarser mesh of k-points may change the gradient by up to a quarter, or by 0.04 × 10²¹ V/m² where it is small.", "Where the asymmetry is near 1, Vzz's sign and axis say little.", "The remaining notes are on the crystal's structure and ground state.", "Only some starts reach its moments, and DFT often gives such a metal moments that the real one lacks, so this one's may not be real."]}, "run_times": {"this_property": ["r²SCAN single point with electric field gradients (6 atoms, 2,304 k-points, spin-polarised): 13 min on 16 vCPUs (Intel Xeon).", "r²SCAN single point with electric field gradients on a coarser k-mesh as a check (6 atoms, 960 k-points, spin-polarised): 11 min on 16 vCPUs (Intel Xeon).", "Together these used 6.2 vCPU-hours."]}}